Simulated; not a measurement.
{"material": "amorphous Si₉₁B₉ oxynitride with 51% N", "family": "silicate glasses and oxynitrides", "design": {"base": "Si", "second": "B", "second_percent": 9, "third": null, "third_percent": 0, "fourth": null, "fourth_percent": 0, "nitrogen": 51}, "nominal_atomic_percent": {"B": 3.52, "N": 31.06, "O": 29.84, "Si": 35.58}, "method": "One cell of this glass, which learned potentials quenched from the melt and DFT then relaxed. One cell's values scatter about the glass's. Springs kept the hot anions from pairing. So fast a quench leaves more disorder than a real glass has, and the composition may really crystallise or unmix. VASP then calculated the cells in r²SCAN+rVV10 at one k-point, without spin. A cell counts as relaxed if no force is over 0.15 eV/Å. A learned potential proposes how the ions follow a strain or a field, and directions in which it slides are pinned. That can leave one cell's modulus a fifth too high. The moduli are Voigt's averages, an upper bound. Neighbours are counted within 1.32 times the cation's usual distance to its three nearest anions, and their means are over the cations. The mean bond length averages each kind of bond's median. The formation energy is from the elements' crystals and molecules, whose runs had their own cutoff and k-meshes, with no correction. The electrons' responses are plain r²SCAN's. The spectrum is of independent electrons on a finer mesh, with the empty bands raised by HSE06's shift. Tauc's line is fitted where α is 30,000 to 200,000 per cm, and no gap is given where it ends well below the cells' lowest transitions. The index is at 633 nm, from ε∞ in a finite field, with that spectrum's dispersion.", "check_against_measurements": {"summary": "Against measurements on dense films and bulk glasses of oxides and oxynitrides, this method's mean error, and its root-mean-square error in a change, were: density 1% low and 5% (45 cases); Young's modulus 18% low and 21% (29 cases); index 1% high and 3% (34 cases); dielectric constant κ 3% low and 37% (76 cases); Tauc gap 13% low and 23% (31 cases, and 1 with no value). Over amorphous materials of all sorts, they were 1% high and 2% for 50 bond lengths, and 1% high and 13% for 53 coordination numbers. No formation energy or thermal conductivity was compared.", "properties": {"density": {"bar": "met", "least_change_taken_as_resolved": "12%"}, "Young's modulus": {"bar": "missed, with an error in a change of 21% (23% among films), against a bar of 11% and 64% for predicting no change", "least_change_taken_as_resolved": "26%"}, "refractive index": {"bar": "missed, with an error in a change of 4.1% among films, against a bar of 3.5% and 19% for predicting no change", "least_change_taken_as_resolved": "7%"}, "dielectric constant κ": {"bar": "missed, with an error in a change of 37% (45% among films), against a bar of 15% and 90% for predicting no change", "least_change_taken_as_resolved": "57%"}, "Tauc gap": {"bar": "missed, with an error in a change of 23%, against a bar of 9% and 39% for predicting no change", "least_change_taken_as_resolved": "26%"}, "mean bond length": {"bar": "missed, with an error in a change of 2.7% among films, against a bar of 2% and 22% for predicting no change", "least_change_taken_as_resolved": "4%"}, "mean coordination number": {"bar": "missed, with an error in a change of 13% (15% among films), against a bar of 10% and 69% for predicting no change", "least_change_taken_as_resolved": "17%"}}}, "caution": "Some of these results are doubtful; see the notes after them.", "atoms_in_the_cell": {"B": 3, "N": 31, "O": 30, "Si": 36}, "density_g_per_cm3": 2.559, "youngs_modulus_gpa": 153.639, "mean_coordination": 3.923, "mean_bond_length_angstrom": 1.678, "formation_energy_ev_per_atom": -1.872, "static_dielectric_constant": 5.57, "refractive_index": 1.727, "tauc_gap_ev": 5.231, "bulk_modulus_gpa": 95.637, "shear_modulus_gpa": 62.341, "electronic_dielectric_constant": 2.921, "hse06_gap_between_levels_at_gamma_ev": 4.619, "failures": [], "structure_from_the_learned_potential": {"cubic_cell_side_angstrom": 10.838, "positions_angstrom": {"B": [[7.53, 10.434, 6.059], [7.132, 1.643, 9.996], [9.245, 0.838, 10.724]], "N": [[7.24, 0.261, 4.807], [3.398, 5.405, 8.474], [1.107, 4.079, 7.206], [3.168, 6.351, 0.428], [3.813, 3.61, 3.131], [7.059, 6.981, 7.996], [8.623, 0.395, 6.639], [7.112, 9.099, 6.424], [3.744, 3.84, 0.215], [9.861, 2.577, 7.868], [5.739, 5.52, 10.115], [7.83, 0.892, 0.155], [1.308, 10.782, 0.628], [1.77, 1.71, 7.202], [3.146, 8.101, 9.102], [5.958, 7.026, 4.512], [7.98, 4.776, 8.164], [1.437, 7.952, 0.939], [9.693, 0.315, 9.406], [0.896, 2.777, 9.937], [3.832, 7.945, 6.402], [1.457, 3.641, 4.497], [3.859, 9.399, 0.242], [4.129, 2.513, 8.581], [1.467, 2.681, 1.788], [3.653, 3.385, 6.06], [1.406, 6.962, 7.197], [1.62, 5.375, 2.743], [6.081, 4.036, 4.772], [3.635, 1.473, 0.702], [7.591, 2.051, 8.75]], "O": [[6.113, 0.718, 2.336], [3.08, 10.492, 2.503], [3.96, 0.06, 6.76], [5.624, 4.664, 7.442], [7.998, 9.181, 9.12], [7.585, 2.879, 2.142], [3.573, 7.915, 3.549], [10.017, 3.78, 2.68], [9.915, 6.176, 6.907], [4.877, 1.566, 4.482], [8.768, 2.579, 4.532], [0.451, 5.249, 0.64], [1.712, 9.566, 7.167], [5.112, 9.834, 4.025], [0.07, 5.376, 9.093], [2.589, 9.891, 4.844], [10.348, 8.72, 8.177], [7.902, 6.371, 5.623], [9.272, 3.791, 10.296], [10.655, 9.161, 2.674], [3.505, 5.754, 4.852], [10.72, 8.674, 5.454], [3.343, 0.12, 9.111], [6.008, 2.18, 10.74], [10.047, 1.384, 0.821], [8.021, 5.123, 3.483], [8.471, 8.549, 4.159], [9.852, 0.102, 4.276], [5.533, 9.358, 8.687], [9.994, 9.069, 0.077]], "Si": [[6.868, 8.636, 8.097], [4.155, 4.041, 7.61], [0.71, 2.68, 8.181], [4.708, 3.176, 4.622], [6.425, 5.479, 8.645], [3.186, 2.956, 1.62], [8.529, 3.603, 3.258], [3.023, 10.736, 0.917], [4.078, 9.508, 9.37], [2.893, 7.961, 10.826], [0.4, 9.297, 1.131], [1.64, 6.212, 1.251], [8.745, 1.044, 4.999], [9.959, 9.304, 4.143], [0.812, 1.65, 0.53], [0.553, 8.453, 6.948], [4.312, 2.452, 10.293], [6.786, 5.449, 4.529], [4.104, 5.334, 10.261], [8.963, 1.149, 8.096], [0.753, 3.806, 2.906], [3.298, 1.152, 7.818], [0.005, 4.291, 10.285], [6.92, 1.669, 1.363], [2.722, 4.746, 3.864], [3.036, 6.99, 7.788], [5.835, 0.426, 3.922], [8.674, 3.436, 8.795], [9.566, 9.446, 9.393], [3.098, 9.564, 6.332], [0.476, 5.601, 7.549], [7.301, 7.941, 5.136], [3.563, 9.521, 3.632], [8.348, 6.1, 7.231], [4.261, 7.187, 4.864], [1.946, 3.137, 6.055]]}}, "structure_relaxed_by_dft": {"cubic_cell_side_angstrom": 10.83, "positions_angstrom": {"B": [[7.526, 10.424, 6.049], [7.126, 1.631, 9.989], [9.239, 0.832, 10.724]], "N": [[7.239, 0.261, 4.794], [3.392, 5.396, 8.467], [1.101, 4.079, 7.184], [3.154, 6.341, 0.419], [3.824, 3.609, 3.133], [7.069, 6.988, 8.011], [8.621, 0.394, 6.631], [7.102, 9.093, 6.418], [3.737, 3.832, 0.215], [9.851, 2.581, 7.854], [5.725, 5.487, 10.103], [7.82, 0.882, 0.159], [1.307, 10.771, 0.627], [1.779, 1.717, 7.198], [3.161, 8.09, 9.099], [5.946, 7.014, 4.492], [7.976, 4.779, 8.16], [1.438, 7.95, 0.945], [9.699, 0.327, 9.404], [0.886, 2.778, 9.933], [3.831, 7.941, 6.389], [1.461, 3.626, 4.485], [3.854, 9.392, 0.246], [4.139, 2.509, 8.567], [1.473, 2.667, 1.788], [3.661, 3.391, 6.047], [1.408, 6.96, 7.198], [1.616, 5.358, 2.737], [6.116, 4.009, 4.779], [3.638, 1.469, 0.702], [7.583, 2.039, 8.746]], "O": [[6.096, 0.696, 2.329], [3.073, 10.488, 2.506], [3.971, 0.061, 6.759], [5.618, 4.692, 7.425], [7.995, 9.213, 9.099], [7.575, 2.856, 2.157], [3.548, 7.907, 3.539], [10.006, 3.764, 2.66], [9.907, 6.185, 6.899], [4.871, 1.557, 4.478], [8.783, 2.594, 4.546], [0.445, 5.245, 0.639], [1.722, 9.562, 7.176], [5.098, 9.814, 4.039], [0.058, 5.359, 9.078], [2.576, 9.891, 4.845], [10.338, 8.716, 8.167], [7.874, 6.364, 5.63], [9.249, 3.779, 10.289], [10.639, 9.146, 2.67], [3.492, 5.752, 4.852], [10.718, 8.677, 5.452], [3.349, 0.127, 9.113], [6.002, 2.192, 10.74], [10.039, 1.373, 0.841], [8.022, 5.134, 3.469], [8.464, 8.54, 4.16], [9.849, 0.111, 4.264], [5.533, 9.37, 8.689], [9.978, 9.063, 0.077]], "Si": [[6.866, 8.643, 8.092], [4.16, 4.043, 7.598], [0.707, 2.683, 8.171], [4.727, 3.172, 4.615], [6.429, 5.484, 8.641], [3.192, 2.953, 1.624], [8.52, 3.604, 3.26], [3.021, 10.729, 0.919], [4.078, 9.504, 9.372], [2.893, 7.954, 10.82], [0.395, 9.293, 1.131], [1.632, 6.21, 1.253], [8.739, 1.051, 4.999], [9.952, 9.3, 4.139], [0.808, 1.647, 0.529], [0.557, 8.451, 6.943], [4.312, 2.448, 10.284], [6.78, 5.443, 4.514], [4.09, 5.321, 10.251], [8.962, 1.148, 8.086], [0.75, 3.786, 2.902], [3.302, 1.152, 7.812], [10.819, 4.285, 10.279], [6.909, 1.653, 1.365], [2.721, 4.74, 3.859], [3.041, 6.986, 7.783], [5.83, 0.415, 3.922], [8.657, 3.429, 8.781], [9.565, 9.455, 9.383], [3.103, 9.56, 6.327], [0.475, 5.6, 7.537], [7.279, 7.942, 5.126], [3.549, 9.514, 3.632], [8.342, 6.103, 7.229], [4.254, 7.182, 4.85], [1.952, 3.134, 6.046]]}}, "notes_on_the_results": {"known_limit": "Over the 6 cells of amorphous Si₉₁B₉ oxynitride with 51% N, 3 of the 21 B atoms have only two neighbours. The learned potential's fast quench often leaves such atoms, so boron's coordination here, and the properties that depend on it, needn't be a real glass's. "}, "run_times": ["melt and quench on the learned potential PET-MAD-S 1.6 (with VASP's single points, to correct its pressure), 6 runs (97 to 102 atoms): 6,918 to 7,133 s each on 4 vCPUs (AMD EPYC).", "r²SCAN+rVV10 relaxation in VASP, 6 runs (97 to 102 atoms): 196 to 12,083 s each on 16 vCPUs (AMD EPYC, Intel Xeon).", "r²SCAN response to a field in VASP, 3 runs (97 to 100 atoms): 576 to 687 s each on 16 vCPUs (AMD EPYC, Intel Xeon).", "r²SCAN response to a field in VASP (again, by damped steps, as the Born charges had missed their sum rule) (100 atoms): 939 s on 16 vCPUs (Intel Xeon).", "r²SCAN+rVV10 force constants in VASP, 3 runs (97 to 100 atoms): 219 to 499 s each on 16 vCPUs (AMD EPYC, Intel Xeon).", "r²SCAN+rVV10 elastic constants in VASP, 6 runs (97 to 102 atoms): 328 to 7,191 s each on 16 vCPUs (AMD EPYC, Intel Xeon).", "HSE06 levels in VASP, 4 runs (97 to 102 atoms): 74 to 606 s each on 16 vCPUs (AMD EPYC).", "r²SCAN optical spectrum in VASP, 4 runs (97 to 102 atoms): 356 to 1,344 s each on 16 vCPUs (AMD EPYC, Intel Xeon).", "r²SCAN response to a field in VASP, with no result: 871 s on 16 vCPUs (Intel Xeon)."]}